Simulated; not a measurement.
{"formula": "BaMg2V2O8", "space_group": "I4_1/acd", "property": "orbital make-up of the electronic states", "method": {"name": "r²SCAN, with Löwdin's projections of the states", "program": "our DFT code", "known_error": "In our tests on 61 crystals, our DFT code and VASP agreed within 0.05 eV on a centre and 1 point on a share nine times in ten, but another choice of orbitals often changes a share by 10 to 60% of itself, and typically moves a centre by 0.1 eV, or by 0.3 for an early metal's d and 0.7 for a metal's p."}, "notes": ["Our DFT code projects the states on free atoms' orbitals, made orthogonal by Löwdin's method, and our own script averages over energy, so counts and shares are approximate.", "A shell's centre is the mean energy of the middle 80% of its filled states, over all its element's atoms, and its marks are the means around their 10% and 90% points. Its count includes its share of the bonds, so a formally empty shell has one too.", "What a shell has below the lowest energy that is counted, as in the 2s bands of N, O and F, is left out, so its count can be short.", "Energies are from the valence-band top, and states are counted down to −12 eV, or −17 for Ba 5p. A shell may have gaps between its marks, so its centre is a mean and needn't be a level. Weight in a distant band can pull a mark far out, and the centre too.", "The shares of the highest filled and the lowest empty state are means over any states that are degenerate with them. Those within 0.3 eV can differ, since a flatter band nearby can outweigh that state.", "The rest of the states lies in shells that aren't named, such as most elements' outer s, or in no orbital, as between the atoms. Most metals' empty p shells aren't projected on, so their neighbours' counts and shares take in part of that weight.", "The empty d shell of Ba is projected on for the shares, and not for the counts.", "The d shell of Ba is wide enough to take in part of the neighbours' states, so its weight in the filled states can be too high.", "These states are calculated without spin–orbit coupling, which would split Ba 5p.", "The remaining notes are on the crystal's structure and ground state.", "In our tests on thirteen oxides of pentavalent V, the gap in r²SCAN was from 13% narrower than the measured one to 30% wider, and more often wider."], "values": {"filled_shells": {"Ba 5p": {"electrons_per_atom": 5.9, "centre_eV": -9.86, "lower_mark_eV": -9.9, "upper_mark_eV": -8.9}, "V 3d": {"electrons_per_atom": 2.9, "centre_eV": -2.81, "lower_mark_eV": -3.8, "upper_mark_eV": -1.7}, "O 2p": {"electrons_per_atom": 5.0, "centre_eV": -1.78, "lower_mark_eV": -3.5, "upper_mark_eV": -0.3}}, "shares_within_0.3_eV_of_the_valence_band_top_percent": {"O 2p": 97, "V 3d": 1, "Ba 5d": 1, "the rest": 2}, "shares_within_0.3_eV_of_the_conduction_band_bottom_percent": {"V 3d": 70, "O 2p": 24, "Ba 5d": 2, "the rest": 4}, "shares_of_the_highest_filled_state_percent": {"O 2p": 98, "Ba 5d": 1, "the rest": 1}, "shares_of_the_lowest_empty_state_percent": {"V 3d": 70, "O 2p": 19, "Ba 5d": 3, "the rest": 8}}, "structure": {"origin_choice": 2, "cell": {"a": 12.41, "c": 8.459}, "sites": [["Ba", "8a", 0, 0.25, 0.375], ["Mg", "16f", 0.168, 0.418, 0.125], ["V", "16e", 0.0809, 0, 0.25], ["O", "32g", 0.0017, 0.087, 0.654], ["O", "32g", 0.1588, 0.073, 0.3825]], "relaxed_in": "r²SCAN", "starting_structure": "a measured one from the Crystallography Open Database"}, "ground_state": {"method": "r²SCAN", "program": "our DFT code", "energy_above_hull_meV_per_atom": 0, "magnetic_order": "none"}, "notes_on_the_results": {"notes": ["The highest energy at which Ba 5p holds most of the states is −9.67 eV, and the next band begins 5.40 eV above that."]}, "run_times": {"this_property": ["Our DFT code, r²SCAN single point with density of states, 2 runs (52 atoms, 4×4×4 k-mesh, 8×8×8 k-mesh for the density of states): 1.7 to 2.5 min each on 16 vCPUs (AMD EPYC).", "Of these, the runs added for the analysis of the shells (methods run: r²SCAN) used 27 vCPU-minutes.", "Of these, the runs added for the analysis of the band edges (methods run: r²SCAN) used 40 vCPU-minutes.", "A calculation may also rest on runs that weren't added for it."]}}